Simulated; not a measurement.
{"formula": "CaRu6As4", "space_group": "P-6m2", "property": "electric field gradients and quadrupole couplings", "method": {"name": "r²SCAN", "program": "dft", "known_error": "In our tests on 74 crystals, 83 quadrupole couplings of various elements lay typically 10% from the measured ones, and within 25% four times in five, though small ones can be far off."}, "notes": ["The gradients are for atoms at rest. Vzz is the tensor's principal value of largest size. A coupling is the size of eQVzz/h, for the isotope's tabulated quadrupole moment Q (Stone, IAEA, INDC(NDS)-0833, 2021). A site's number counts its element's sites in the structure's order."], "caution": "Some of these results are doubtful; see the notes after them.", "structure": {"cell": {"a": 7.167, "c": 3.794}, "sites": [["Ca", "1a", 0, 0, 0], ["Ru", "3j", 0.5375, 0.4625, 0], ["Ru", "3k", 0.2023, 0.7977, 0.5], ["As", "1c", "1/3", "2/3", 0], ["As", "3k", 0.8124, 0.1876, 0.5]], "relaxed_in": "r²SCAN", "starting_structure": "a calculated one from the Alexandria database"}, "values": {"sites": {"Ca": {"Vzz_1e21_V_per_m2": -0.89, "asymmetry": 0.0, "isotope": "43Ca", "quadrupole_coupling_size_MHz": 0.874, "highest_NQR_line_MHz": 0.187}, "Ru1": {"Vzz_1e21_V_per_m2": -5.94, "asymmetry": 0.37, "isotope": "101Ru", "quadrupole_coupling_size_MHz": 66.0, "highest_NQR_line_MHz": 19.3}, "Ru2": {"Vzz_1e21_V_per_m2": -3.22, "asymmetry": 0.01, "isotope": "101Ru", "quadrupole_coupling_size_MHz": 35.8, "highest_NQR_line_MHz": 10.7}, "As1": {"Vzz_1e21_V_per_m2": 0.61, "asymmetry": 0.0, "Vzz_axis": "along c", "isotope": "75As", "quadrupole_coupling_size_MHz": 4.6, "highest_NQR_line_MHz": 2.3}, "As2": {"Vzz_1e21_V_per_m2": -5.59, "asymmetry": 0.5, "Vzz_axis": "at right angles to c", "isotope": "75As", "quadrupole_coupling_size_MHz": 42.0, "highest_NQR_line_MHz": 21.9}}}, "ground_state": {"method": "r²SCAN", "program": "dft", "energy_above_hull_meV_per_atom": 53, "magnetic_order": "none"}, "notes_on_the_results": {"notes": ["By Löwdin's projections, As1's p orbital along the axis of Vzz holds 1.09 electrons, and the two across it 1.15 each on average; As2's p orbital along the axis of Vzz holds 1.18 electrons, and the two across it 1.15 each on average. These counts move charge from anions to cations, so they compare only between sites with like neighbours, and to about 0.03 electron. In our tests an imbalance of under 0.2 electron followed the gradient poorly.", "At Ca, Ru1 and Ru2, a coarser mesh of k-points may change the gradient by up to a quarter, or by 0.04 × 10²¹ V/m² where it is small."]}, "run_times": {"this_property": ["r²SCAN single point with electric field gradients, 2 runs (11 atoms): 18 s (637 k-points) and 31 s (1,377 k-points) on 4 vCPUs (AMD EPYC).", "r²SCAN single point (11 atoms, 637 k-points): 25 s on 4 vCPUs (AMD EPYC).", "Together these used 4.9 vCPU-minutes."]}}